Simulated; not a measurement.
{"step": "Si(CH3)(N(CH3)2)* → SiN(CH3)2* + CH3*", "face": "W(110)", "about": "Part of a network of reactions for the thermal atomic layer deposition of W on itself. The slab was cut from the crystal at rev-vdW-DF2's lattice (a = 3.172 Å), and is 6.7 Å thick, with its lowest 50% of atoms held. In rev-vdW-DF2's tests of this slab with Cl, CO and an adatom, a finer k-mesh than the energies' moved an energy of adsorption by up to 0.04 eV (2.1%), a wider cell (where the site was the same) by 0.010 eV (0.5%), and more held layers by 0.02 eV (0.8%), where the percentages are of those energies' mean size.", "method": "Plane-wave PAW DFT in our DFT code. rev-vdW-DF2 made the structures and vibrations, from starts that learned potentials proposed, and r²SCAN+rVV10, optB88-vdW and RPBE are single points on those structures. optB88-vdW is close kin to rev-vdW-DF2, so their agreement shows little, and RPBE has no dispersion, so it binds large fragments too weakly. A star marks what is adsorbed. Each fragment is alone in its cell on a clean face, where a film that grows is crowded and rough. Energies are electronic, with no zero-point energy unless they say so. The slab is W64, with its lowest 32 atoms held, in a cell of 1.14 nm² by 25 Å, with a dipole correction. Its k-mesh is 3×3 for structures and 3×3 for energies, which are extrapolated from a Gaussian smearing of 0.2 eV. Each energy had a search for lower electronic states. rev-vdW-DF2's also tested for a magnet, and the other methods have spin only where it found one. Wavenumbers are with the slab held still, so by the reduced mass the stretch of a bond to one of its atoms is too low, by up to about half where that atom is much the lighter. Reactants and products are each at their lowest found, and apart, from runs that aren't among those timed here. Atoms count as bonded within 1.22 times the sum of their covalent radii plus 0.1 Å, and hollows of different stacking aren't told apart.", "search": "The learned potential PET-MAD began 18 scans and 40 guesses with the bonds half made, and refined the lowest, which it also tried at 24 other places. Another learned potential climbed from 32 copies of the lowest tops. DFT tried 3 of the lowest paths, and a lower one may exist. Moves between sites and conformers are taken to be faster than the step. One calculator jumped between all these structures, which is the likely cause of any warning on its trajectory's energy.", "known_errors": ["Against 15 barriers of small molecules on Ru, Rh, Ir and NiAl, derived from measurements (three are those of functionals that match molecular beams, one of them RPBE), the mean absolute error was 0.41 eV (46% of the mean size) in rev-vdW-DF2, 0.50 (55%) in r²SCAN+rVV10, 0.35 (39%) in optB88-vdW and 0.16 (18%) in RPBE. On average rev-vdW-DF2 put the 7 from the gas 0.56 eV (77%) too low, the 5 splittings on the surface 0.29 eV (31%) too low and the 3 recombinations 0.28 eV (22%) too high. In rev-vdW-DF2, 29 differences between them of over 0.2 eV (0.87 on average) were 58% off, and 86% had the right sign. So rev-vdW-DF2 missed our pass mark (0.2 eV and 25%, with differences under 50% off and 85% right in sign). RPBE met it. Trends between faces are barely tested. No measured case had a halogen, a precursor or a large ligand, or was on Mo or a silicide.", "A random 162 steps were searched again on PET-MAD alone, about three times as hard and from another seed. In rev-vdW-DF2 its top was over 0.1 eV lower (about 14% of a typical barrier) in 24, and that much higher in 11. Only 10 of the lower ones were converged saddles that lead to the products, and those were at most 0.5 eV lower.", "As a test of the program alone, VASP made r²SCAN+rVV10 single points on the same structures for 1099 steps of smaller fragments without spin. Its barriers differed from our DFT code's by a mean 0.004 eV (0.6% of their mean size), and by at most 0.03."], "outcome": "The top is a saddle that was converged on DFT's forces, with a negative curvature along its mode. DFT relaxations from its two sides gave the structures before and after it. Those could stop at 0.05 eV/Å, so either may be a shelf and no true minimum.", "top_above_the_reactants_eV": {"rev-vdW-DF2": 1.0, "r²SCAN+rVV10": 1.04, "optB88-vdW": 1.06, "RPBE": 1.23, "range": "0.23 eV, 21% of their mean size (0.06 eV without RPBE)"}, "reaction_energy_eV": {"rev-vdW-DF2": -0.18, "r²SCAN+rVV10": -0.34, "optB88-vdW": -0.08, "RPBE": -0.42, "range": "0.34 eV, 133% of their mean size (0.26 eV without RPBE)", "signs": "agree"}, "rates": {"about": "By transition-state theory, at kT/h over the highest in free energy of the top and the two sides, with no tunnelling, diffusion or count of equivalent paths. Where two fragments meet, a constant is per site, and is to be multiplied by both coverages. The adsorbate's atoms vibrate harmonically on a rigid slab, with imaginary modes and those under 50 cm⁻¹ raised to that, which understates the entropy of what is loosely bound.", "°C": [200, 300, 400], "forward": {"rev-vdW-DF2_zero_point_change_to_the_top_eV": -0.06, "rev-vdW-DF2_prefactor_over_the_top_at_300_°C_per_s": "1.8e+12", "log10_rate_constant_per_s": {"rev-vdW-DF2": [2.2, 4.0, 5.2], "r²SCAN+rVV10": [1.8, 3.7, 5.0], "optB88-vdW": [1.6, 3.5, 4.8], "RPBE": [-0.3, 2.0, 3.5], "range": [2.5, 2.0, 1.7], "range_without_RPBE": [0.6, 0.5, 0.4]}}, "backward": {"rev-vdW-DF2_zero_point_change_to_the_top_eV": 0.02, "rev-vdW-DF2_prefactor_over_the_top_at_300_°C_per_s": "3.3e+11", "log10_rate_constant_per_s": {"rev-vdW-DF2": [-1.3, 0.9, 2.5], "r²SCAN+rVV10": [-3.4, -0.8, 1.0], "optB88-vdW": [-0.8, 1.3, 2.8], "RPBE": [-6.3, -3.2, -1.0], "range": [5.5, 4.5, 3.8], "range_without_RPBE": [2.6, 2.1, 1.8]}}}, "in_rev-vdW-DF2": {"apart": {"Si(CH3)(N(CH3)2)*": "Si to 4 W; N to 1 W", "CH3*": "C to 3 W", "SiN(CH3)2*": "Si to 4 W"}, "along_the_path": {"before": {"eV_against_the_top_on_the_structures_mesh": -0.93, "parting_C1–Si5_Å": 1.9, "bonded": "Si to 3 W; N to 1 W"}, "top": {"eV_against_the_top_on_the_structures_mesh": 0.0, "parting_C1–Si5_Å": 2.49, "bonded": "C to 1 W; Si to 3 W; N to 1 W"}, "after": {"eV_against_the_top_on_the_structures_mesh": -0.86, "parting_C1–Si5_Å": 3.73, "bonded": "C to 3 W; H to 1 W; Si to 4 W; N to 1 W"}}, "at_the_top": {"bonds_to_the_slab_Å": {"C1–W(s)": [2.36], "Si5–W(s)": [2.42, 2.58, 2.62], "N6–W(s)": [2.33]}, "own_bonds_Å": {"Si5–N6": 1.83, "N6–C7": 1.48, "N6–C11": 1.48}, "bader_charge_e": -0.57, "bader_charges_e": {"C1": -0.4, "Si5": 0.57, "N6": -1.37, "C7": 0.3, "C11": 0.29}, "work_function_eV": {"clean": 5.02, "with_it": 4.11}, "d_band_centre_of_the_bonded_atoms_when_clean_eV": 0.0, "largest_move_of_a_slab_atom_Å": 0.11, "wavenumbers_cm-1": "208i 78 104 124 174 197 213 237 269 272 303 311 351 383 425 580 591 603 900 999 1066 1098 1120 1195 1197 1344 1363 1372 1398 1404 1419 1431 1436 2731 2865 2891 2894 2929 2957 2966 2986 2987", "structure_Å": "C1 0.00 0.00 2.36; H2 -0.55 0.41 3.25; H3 -0.10 -1.09 2.52; H4 1.05 0.28 2.55; Si5 -2.07 1.31 1.91; N6 -1.48 2.96 2.42; C7 -0.17 3.13 3.09; H8 0.11 4.20 3.06; H9 0.61 2.55 2.58; H10 -0.23 2.81 4.15; C11 -2.48 3.78 3.15; H12 -2.46 3.54 4.23; H13 -3.49 3.59 2.76; H14 -2.26 4.85 3.00; W(s) -0.48 0.42 0.09; W(s) -3.30 0.40 0.03; W(s) -1.41 3.07 0.09"}}, "run_times": ["a search for a fragment's poses with the learned potential PET-MAD (78 atoms): 349 s on 16 vCPUs (AMD EPYC).", "a search for a step's saddles with the learned potential PET-MAD (78 atoms): 343 s on 16 vCPUs (AMD EPYC).", "rev-vdW-DF2 search for a saddle and its ends in our DFT code, with the learned potential PET-MAD choosing the steps (78 atoms): 3,156 s on 16 vCPUs (AMD EPYC).", "rev-vdW-DF2 relaxation of a slab in our DFT code (64 atoms): 78 s on 16 vCPUs (Intel Xeon).", "rev-vdW-DF2 single point on a slab in our DFT code, with a search for lower electronic states, 3 runs (64 to 78 atoms): 122 to 346 s each on 16 vCPUs (AMD EPYC, Intel Xeon).", "r²SCAN+rVV10 single point on a slab in our DFT code, with a search for lower electronic states, 2 runs (64 to 78 atoms): 151 to 178 s each on 16 vCPUs (AMD EPYC).", "optB88-vdW single point on a slab in our DFT code, with a search for lower electronic states, 2 runs (64 to 78 atoms): 45 to 84 s each on 16 vCPUs (AMD EPYC).", "RPBE single point on a slab in our DFT code, with a search for lower electronic states, 2 runs (64 to 78 atoms): 29 to 122 s each on 16 vCPUs (AMD EPYC, Intel Xeon).", "searches for saddles and their ends with a learned potential, and not DFT (78 atoms): 21 s on one shared H100.", "rev-vdW-DF2 force constants of an adsorbate by finite differences in our DFT code, 3 runs (78 atoms): 944 to 4,151 s each on 16 vCPUs (AMD EPYC, Intel Xeon)."]}